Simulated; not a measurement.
{"material": "amorphous In₂O₃", "defect": "Sb in place of In", "method": "These results are calculated by density functional theory, in the hybrid HSE06 unless a key names another functional. The film is modelled by 6 periodic cells, with no surface, which were chosen from 8 for a low energy and a wide gap. First the learned potential PET-MAD-S 1.6 quenched them from the melt at about 60 K/ps, with springs to keep hot anions from pairing. r²SCAN then aged each by keeping whichever of over 100 local disturbances lowered it, and r²SCAN+rVV10 relaxed it to zero stress. Plain r²SCAN then relaxed its atoms once more. Each site is a random In atom of a cell. The film only relaxes about the defect, and isn't melted or annealed with it, so an impurity that was there during growth may be bonded otherwise. Our plane-wave PAW DFT code relaxed each charge at fixed volume and spin, first in r²SCAN (500 eV) from distorted starts and from the neighbouring charges' structures, and then in HSE06 (450 eV) from the best of those, at the k-point (¼, ¼, ¼), with Γ too for the band edges. Spin–orbit coupling and zero-point motion are left out. Charged cells have Kumagai and Oba's correction, and vertical levels that of Gake et al., both in our own code, with the film's dielectric constants from perturbation theory in r²SCAN, at Γ in one to three of its cells.", "known_error": "In our tests, mostly on vacancies, H and main-group guests in oxides and nitrides, a site's thermodynamic level in HSE06 moved by 0.05 eV in VASP at the same structures (root mean square), by 0.2 in a cell four times as large, and by 0.2 with 60% more starts, which moved a mean of six sites by 0.1. Most hardly moved, and a few by 1 eV or more. Those starts moved HSE06's vertical levels by 0.4 eV, and formation energies in both HSE06 and r²SCAN by 0.2, apart from two sites in Si₃N₄. Where we compared them, HSE06's gaps of such cells lay from about 1.5 eV under measured ones (SiO₂ and AlN) to about 1 over (Nb₂O₅), so whether a level near an edge is in a real film's gap isn't settled.", "check_against_measurements": "In HSE06, eleven vertical levels in amorphous oxides were 0.9 eV from measured absorption, photoemission and detrapping energies (root mean square), which misses our bar of 0.6, though an absorption also has the attraction that these leave out. The error in a change was 1.2 eV, against 2.1 for predicting none. HSE06's thermodynamic levels in two silicate glasses failed against redox potentials in melts: under 80% of pairs were in order, and changes were worse than predicting none. A melt compensates each charge and these cells don't, and the errors follow the defect's charge, by about 1 eV for each unit.", "definitions": "A level is the Fermi level at which two relaxed charges are equal in energy, whatever barrier lies between them. A vertical level keeps the atoms of its first charge, and has no attraction between electron and hole. Each method's edges are its own highest filled and lowest empty levels of the same cell with nothing added. They can be tail states, and they and the film's own traps can lie on the miscoordinated atoms that a fast quench leaves. U is the level at which a charge gains an electron less that at which it loses one. It is given only at sites where every carrier is on or beside the defect, and the spin on the Sb changes in both steps with no bond between anions made or broken, so its mean needn't be the difference of the mean levels. A carrier counts as spread if under about half of it lies in a sphere of 15 atoms' volume. So small a cell can't hold a shallow, hydrogen-like state. A state with no unpaired electron is spin-restricted. Each method has its own state of each charge, which is the lowest that it found, except that one with a spread carrier has to be 0.7 eV lower to count, and one with a carrier trapped elsewhere 0.5 eV. Charges that weren't tried can be lower, as the film itself can trap further carriers. A bond is any contact within 0.45 Å of the covalent radii's sum that no third atom bridges at over 80°. Formation energies have the Fermi level at the method's own valence edge, and exchange atoms with rhombohedral Sb and tetragonal In. They leave out what the glass itself gained, where undoing the defect shows a gain. If the Sb held all the change, its formal valence would be the charge plus 3. An atom's spin or share is that in its Voronoi cell.", "charges_tried": ["+2", "+1", "0", "−1"], "site": "5 of 6", "place_angstrom": [10.27, 2.87, 4.94], "bonds_of_the_In_that_was_there_in_r2scan": "O at 2.08, O at 2.13, O at 2.20, O at 2.20, O at 2.23, O at 2.40 Å", "the_host_cells_atoms_by_number_of_bonds_in_r2scan": {"In": {"4": 1, "5": 16, "6": 25}, "O": {"3": 18, "4": 45}}, "structure_before_relaxing_made_from_the_r2scan_host": {"lattice_angstrom": [[11.082, 0.088, -0.515], [0.084, 11.219, 0.023], [-0.516, 0.017, 11.372]], "positions_angstrom": {"In1": [3.21, 7.1, 1.6], "In2": [7.76, 7.06, 2.15], "In3": [7.23, 2.77, 7.62], "In4": [1.59, 1.68, 11.07], "In5": [4.67, 5.06, 7.81], "In6": [4.17, 2.0, 8.85], "In7": [0.44, 5.51, 0.31], "In8": [4.69, 6.57, 4.82], "In9": [-0.03, 9.4, 11.03], "In10": [6.62, 4.74, 10.38], "In11": [2.03, 4.19, 6.14], "In12": [7.79, 0.8, 4.27], "In13": [5.88, 9.59, 2.87], "In14": [7.46, 8.31, 5.59], "In15": [10.37, 0.81, 7.76], "In16": [8.93, 3.39, 1.87], "In17": [9.41, 5.43, 7.63], "In18": [0.04, 0.72, 2.55], "In19": [10.26, 8.63, 7.57], "In20": [7.61, 4.67, 4.9], "In21": [3.17, 10.27, 1.17], "In22": [5.38, -0.2, 6.3], "In23": [1.41, 6.4, 8.99], "In24": [2.42, 9.97, 8.76], "In25": [5.77, 4.24, 2.2], "In26": [1.27, 4.18, 2.99], "In27": [5.88, 1.47, 0.74], "In28": [9.35, 2.78, 10.25], "In29": [10.54, 6.9, 4.77], "In30": [8.58, 10.85, 1.21], "In31": [5.67, 8.15, 8.27], "In32": [0.11, 8.11, 2.44], "In33": [7.49, 10.87, 8.99], "In34": [2.67, 9.39, 4.57], "In35": [10.71, 10.42, 4.84], "In36": [3.27, 1.39, 3.31], "In37": [5.89, 9.52, -0.27], "In38": [2.15, 0.8, 6.39], "In39": [2.9, 4.56, 11.06], "In40": [8.24, 7.45, 10.25], "In41": [4.92, 3.01, 5.35], "O42": [6.7, 10.21, 4.72], "O43": [1.82, 8.74, 1.4], "O44": [0.97, 8.45, 9.26], "O45": [10.6, 10.17, 0.95], "O46": [9.93, 4.34, 0.31], "O47": [9.5, 8.92, 5.66], "O48": [8.37, 2.82, 3.85], "O49": [9.68, 10.19, 8.94], "O50": [6.86, 9.66, 7.29], "O51": [3.96, 1.11, 5.29], "O52": [8.23, 4.2, 9.09], "O53": [4.55, 5.49, 1.16], "O54": [7.71, 6.32, 0.2], "O55": [0.66, 10.52, 7.33], "O56": [10.6, 7.63, -0.2], "O57": [1.55, 10.74, 10.7], "O58": [6.84, 0.37, 2.34], "O59": [4.86, 2.38, 2.39], "O60": [2.57, 0.8, 8.45], "O61": [7.72, 5.04, 2.74], "O62": [6.73, 0.17, 10.93], "O63": [2.75, 3.33, 4.2], "O64": [5.63, 3.45, 9.09], "O65": [1.21, 6.13, 2.27], "O66": [6.93, 8.95, 9.85], "O67": [3.42, 7.65, 3.67], "O68": [1.97, 0.9, 1.71], "O69": [6.42, 7.64, 3.71], "O70": [8.74, 7.32, 8.28], "O71": [9.57, 11.17, 3.2], "O72": [7.42, 9.04, 1.39], "O73": [0.33, 4.84, 4.98], "O74": [9.01, 3.77, 6.41], "O75": [10.92, 2.77, 2.84], "O76": [11.05, 2.01, 9.34], "O77": [1.33, 0.1, 4.44], "O78": [5.76, 7.34, 6.39], "O79": [4.69, 11.21, 0.14], "O80": [4.67, 8.66, 1.22], "O81": [0.08, 6.66, 7.31], "O82": [2.88, 4.98, 8.99], "O83": [5.43, 4.7, 4.19], "O84": [6.99, 3.3, 0.66], "O85": [9.53, 1.6, 0.71], "O86": [5.79, 12.0, 8.19], "O87": [5.74, 6.25, 9.14], "O88": [3.49, 2.55, 10.79], "O89": [9.59, 0.9, 5.74], "O90": [1.75, 3.68, 0.8], "O91": [9.65, 7.33, 2.91], "O92": [4.15, 9.03, 9.37], "O93": [0.89, 2.47, 6.62], "O94": [6.27, 4.3, 6.54], "O95": [0.7, 8.58, 4.52], "O96": [3.92, 10.51, 3.19], "O97": [3.43, 9.99, 6.46], "O98": [1.84, 6.4, 11.13], "O99": [6.57, 1.68, 5.75], "O100": [8.49, 1.46, 8.64], "O101": [3.35, 5.79, 6.27], "O102": [3.7, 3.16, 7.07], "O103": [-0.19, 5.17, 9.62], "O104": [8.58, 6.38, 5.56], "Sb105": [10.27, 2.87, 4.94]}}, "gap_in_hse06_ev": 2.21, "gap_in_r2scan_ev": 1.24, "levels": [{"charges": "+2/+1", "above_valence_edge_in_hse06_ev": null, "below_conduction_edge_in_hse06_ev": null, "notes_on_hse06": ["Here there is no value, as a carrier is spread over the cell at charge +1."]}, {"charges": "+1/0", "above_valence_edge_in_hse06_ev": null, "below_conduction_edge_in_hse06_ev": null, "notes_on_hse06": ["Here there is no value, as a carrier is spread over the cell at charge +1."]}, {"charges": "0/−1", "above_valence_edge_in_hse06_ev": null, "below_conduction_edge_in_hse06_ev": null, "notes_on_hse06": ["Here there is no value, as a carrier is spread over the cell at charge −1."]}, {"charges": "+2/0", "above_valence_edge_in_hse06_ev": 2.71, "below_conduction_edge_in_hse06_ev": -0.5, "above_valence_edge_in_r2scan_ev": 1.95, "notes_on_hse06": ["Here it lies above the conduction edge, so charge 0 is at best metastable."]}], "vertical_levels": [{"from_charge": "0", "to_charge": "+1", "above_valence_edge_in_hse06_ev": 1.2, "below_conduction_edge_in_hse06_ev": 1.01}], "states_in_hse06": [{"charge": "+2", "unpaired_electrons": 0, "lowest_of_the_charges_tried_at_fermi_levels": "throughout the gap", "formation_energy_in_r2scan_ev": -2.17, "correction_included_in_hse06_ev": 0.51, "bonds_of_the_added_Sb": "O at 1.95, O at 1.96, O at 2.02, O at 2.03, O at 2.04, O at 2.10 Å", "unpaired_electrons_tried_in_either_method": [0], "starts": {"HSE06": 1, "r²SCAN": 6}, "largest_force_ev_per_angstrom": 0.01, "relaxed_positions_of_atoms_that_moved_over_0.15_angstrom": {"In3": [7.12, 2.68, 7.72], "In11": [2.12, 4.21, 6.0], "In26": [1.29, 4.08, 2.84], "O48": [8.59, 2.9, 3.92], "O73": [0.17, 4.69, 5.05], "O74": [9.24, 3.8, 6.31], "O75": [11.01, 2.66, 3.04], "O89": [9.77, 1.14, 5.65], "O93": [0.92, 2.51, 6.43]}}, {"charge": "+1", "unpaired_electrons": 1, "carriers": "some spread over the cell", "bonds_of_the_added_Sb": "O at 1.96, O at 1.96, O at 2.02, O at 2.04, O at 2.04, O at 2.10 Å", "atoms_with_most_spin": [{"atom": "Sb105", "spin": 0.02}], "unpaired_electrons_tried_in_either_method": [1], "starts": {"HSE06": 2, "r²SCAN": 9}, "largest_force_ev_per_angstrom": 0.01, "relaxed_positions_of_atoms_that_moved_over_0.15_angstrom": {"In3": [7.12, 2.69, 7.71], "In11": [2.11, 4.22, 6.01], "In26": [1.29, 4.09, 2.84], "O48": [8.58, 2.9, 3.92], "O73": [0.17, 4.7, 5.05], "O74": [9.23, 3.8, 6.32], "O75": [11.0, 2.67, 3.03], "O89": [9.76, 1.13, 5.66], "O93": [0.92, 2.51, 6.44]}}, {"charge": "0", "unpaired_electrons": 0, "carriers": "on or beside the defect", "formation_energy_in_r2scan_ev": 1.73, "bonds_of_the_added_Sb": "O at 1.99, O at 2.03, O at 2.04 Å", "other_minima": [{"uncorrected_energy_over_this_in_hse06_ev": 0.74, "unpaired_electrons": 2, "carriers": "some away from the defect"}], "unpaired_electrons_tried_in_either_method": [0, 2], "starts": {"HSE06": 2, "r²SCAN": 19}, "largest_force_ev_per_angstrom": 0.042, "relaxed_positions_of_atoms_that_moved_over_0.15_angstrom": {"In12": [7.67, 0.81, 4.17], "In15": [10.39, 0.7, 7.92], "O46": [9.82, 4.37, 0.2], "O48": [8.18, 2.81, 3.77], "O73": [0.52, 4.99, 4.96], "O75": [10.93, 2.9, 2.51], "O89": [9.66, 0.94, 5.9], "Sb105": [10.3, 2.71, 5.13]}}, {"charge": "−1", "unpaired_electrons": 1, "carriers": "some spread over the cell", "bonds_of_the_added_Sb": "O at 1.99, O at 2.03, O at 2.04 Å", "atoms_with_most_spin": [{"atom": "Sb105", "spin": 0.02}], "unpaired_electrons_tried_in_either_method": [1], "starts": {"HSE06": 2, "r²SCAN": 17}, "largest_force_ev_per_angstrom": 0.012, "relaxed_positions_of_atoms_that_moved_over_0.15_angstrom": {"In12": [7.67, 0.81, 4.17], "In15": [10.4, 0.7, 7.92], "O46": [9.8, 4.38, 0.18], "O48": [8.16, 2.81, 3.76], "O73": [0.53, 5.0, 4.96], "O75": [10.93, 2.91, 2.47], "O89": [9.64, 0.94, 5.9], "O93": [0.91, 2.51, 6.76], "Sb105": [10.3, 2.7, 5.13]}}]}